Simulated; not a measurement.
{"formula": "KNaTe", "space_group": "Pnma", "property": "point defect", "of": {"defect": "interstitial Te"}, "method": {"name": "HSE06 supercell at one k-point, with the atoms held where r²SCAN+rVV10 left them after a search in PBEsol, and corrected for its size", "program": "VASP 6.6.1, with our DFT code for the band gap and the permittivities, and pydefect 0.10.1 for the correction", "known_error": "This sort of defect wasn't checked systematically, but donors' levels deeper than 0.1 eV were 0.3 eV from measured ones on average, and anion vacancies' 0.5 eV."}, "notes": ["Charges from +2 to −2 were calculated, in a supercell of 48 atoms whose images lie 12.5 Å apart. There, at one k-point, VASP relaxed 16 defect structures with PBEsol, and then, with r²SCAN+rVV10, the best at each charge that the defect held. A relaxation stops, often at its first step in the second functional, once it is predicted to gain under 4 meV more in the first or 8 meV in the second, and that gain is counted. One that runs out of steps may have up to 50 meV left. The size correction (after Kumagai and Oba) uses a static permittivity of 7.4 to 8.1 by axis.", "The remaining notes are on the crystal's structure and ground state.", "The gap in r²SCAN+rVV10 is typically 20 to 30% too narrow, by our tests.", "With spin–orbit coupling a gap in r²SCAN+rVV10 is usually too narrow, so it needn't be nearer the real one than the gap without."], "caution": "Some of these results are doubtful; see the notes after them.", "structure": {"cell": {"a": 8.491, "b": 5.106, "c": 9.186}, "sites": [["K", "4c", 0.0113, 0.25, 0.1892], ["Na", "4c", 0.1473, 0.25, 0.5747], ["Te", "4c", 0.2767, 0.25, 0.8952]], "relaxed_in": "r²SCAN+rVV10", "starting_structure": "a measured one from the Crystallography Open Database"}, "values": {"host_band_gap_eV": 2.89, "stable_charges": [2, 1, 0, -2], "transition_levels": [{"charges": "+2/+1", "above_valence_band_eV": 0.16, "below_conduction_band_eV": 2.73}, {"charges": "+1/0", "above_valence_band_eV": 0.33, "below_conduction_band_eV": 2.57}, {"charges": "0/-2", "above_valence_band_eV": 2.66, "below_conduction_band_eV": 0.23}]}, "ground_state": {"method": "r²SCAN+rVV10", "program": "our DFT code", "energy_above_hull_meV_per_atom": 0, "magnetic_order": "none"}, "notes_on_the_results": {"notes": ["VASP then ran HSE06 on five of the defect's structures and on the perfect cell, with the atoms held. Those are the states that were stable in r²SCAN or might become so, and the hybrid hasn't tested any other charge. The valence-band top is the perfect cell's highest level, moved by r²SCAN's step from its k-point to the true top, and the gap of 2.9 eV is HSE06's by our DFT code. These values leave out spin–orbit coupling, which narrows the ground state's gap by 0.20 eV.", "As the Fermi level rises through the gap, the defect's charge goes from +2 to +1, then 0, then −2. (+2/+1) lies 0.16 eV above the valence-band top and 2.73 eV below the conduction-band bottom. (+1/0) lies 0.33 eV above the valence-band top and 2.57 eV below the conduction-band bottom. (0/−2) lies 2.66 eV above the valence-band top and 0.23 eV below the conduction-band bottom. It takes more than one electron at once (negative U), and there the charge −1 lies 0.18 eV higher.", "Counting from the valence-band top, the study from r²SCAN+rVV10's energies, in the same gap, has (+2/+1) at 0.04 eV; (+1/0) at 0.43 eV; (0/−2) at 2.57 eV.", "At a charge of −2, it has 2 K at 3.00 to 3.34 Å and 5 Na at 3.00 to 3.04 Å, and one K atom has moved 2.1 Å away from it. At a charge of 0, it has 2 Na at 2.81 to 3.30 Å, 2 Te at 2.88 to 3.19 Å and 3 K at 3.19 to 3.49 Å, and one Te atom has moved 0.7 Å away from it. At a charge of +1, with one unpaired electron and 77% of the atoms' spin on three Te, it has 2 Te at 2.88 to 3.09 Å, 3 Na at 2.98 to 3.38 Å and 2 K at 3.31 to 3.46 Å, and one Na atom has moved 1.7 Å away from it. At a charge of +2, it has 3 Te at 2.88 to 3.15 Å, 2 Na at 2.94 to 3.32 Å and 1 K at 3.26 Å, and one Na atom has moved 2.0 Å away from it.", "So near the valence-band top, and at so high a charge, (+2/+1) may not lie in the gap at all, given the error of the correction for the cell's size. So near the conduction-band bottom, and at so high a charge, (0/−2) may not lie in the gap at all, given the error of the correction for the cell's size.", "Each charge's spin was chosen in PBEsol, at a k-point that splits degenerate levels, so a higher one may be the true one. Only a few of its possible places were calculated, so a lower one may have been missed. At a charge of −2 and +2 it has pushed one K so far that it may have taken that atom's site, and left that atom as the interstitial. The two may then cost less apart. Only the nearest neighbours are listed, so longer bonds may be left out.", "The charge +1 is stable by only 0.09 eV, which is within this method's error, so it may not be stable at all. HSE06 often makes so wide a gap too narrow, by a few tenths of an eV or, in the widest, by over 2 eV, so levels may lie further from one edge or both than is given, and one just inside the true gap may be missed.", "The remaining notes are on the crystal's structure and ground state.", "An estimate puts this formula's other structure higher. It rests on a stored DFT result in our DFT code's r²SCAN, shifted by a fit to the scale of our DFT code's r²SCAN+rVV10. Only the shift depends on a structure that a learned potential relaxed."]}, "run_times": {"this_property": ["Our DFT code, r²SCAN single point, 2 runs (12 atoms): 6 s (24 k-points) and 15 s (90 k-points) on 4 vCPUs (Intel Xeon).", "Our DFT code, r²SCAN single point with band energies (12 atoms, 24 k-points, bands at 54 k-points): 7 s on 16 vCPUs (Intel Xeon).", "Our DFT code, r²SCAN single point with band energies, 2 runs (12 atoms, bands at 4 k-points): 9 s (24 k-points) and 12 s (54 k-points) on 4 vCPUs (Intel Xeon).", "Our DFT code, HSE06 single point (12 atoms, 45 k-points): 58 s on 16 vCPUs (Intel Xeon).", "Our DFT code, r²SCAN DFPT Γ-point phonons, permittivity and Born charges with their ground state (12 atoms, 54 k-points, 360-point k-mesh for the field's response in a reduced basis): 7.0 min on 16 vCPUs (Intel Xeon).", "pydefect, finite-size charge corrections, 19 runs: 2 to 3 s each on 4 vCPUs (AMD EPYC), summing to 43 s.", "Its runs, timed or not, include those on the perfect crystal, and the semilocal search for the defect's structures."]}}